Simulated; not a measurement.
{"formula": "AgNbO3", "space_group": "Cmcm", "property": "infrared spectrum", "method": {"name": "r²SCAN, from the harmonic vibrations at Γ and the Born charges", "program": "dft", "known_error": "In our tests of r²SCAN on 200 measured infrared and Raman lines of 41 crystals, half of the frequencies were within 1.6% and nine in ten within 7%, soft ones worst, but no intensity was compared with a measurement."}, "notes": ["By symmetry, the optical modes are 7Ag + 7B1g + 4B2g + 6B3g, seen in Raman spectra alone; 9B1u + 10B2u + 8B3u, seen in infrared spectra alone; and 6Au, seen in neither.", "Only a few kinds of bond are examined in naming a mode's motion, so it may also stretch others.", "The lines are at their harmonic, transverse frequencies, and a negative one is imaginary. Stability away from Γ wasn't calculated. Intensities are areas, averaged over directions and for a mole of the formula as it's written. A relative one has the largest as 100, and is null where symmetry forbids the line. Brackets give the direction of the field that is absorbed. Only the main shares of the kinetic energy are given.", "The remaining notes are on the crystal's structure and ground state.", "A real form can lie above another if it is made at high pressure or temperature. DFT can also misrank two forms, as r²SCAN puts rutile above anatase, and hcp Co above bcc.", "r²SCAN puts Cu's and Ag's filled d levels too high, so such a compound's gap is typically 0.8 to 1.5 eV too narrow, and can close."], "values": {"infrared_active_lines": 27, "strongest_line_cm-1": null, "as_calculated_for_the_unstable_structure": {"strongest_line_cm-1": null, "its_intensity_km_per_mol": null, "total_intensity_km_per_mol": 13652, "highest_polar_longitudinal_frequency_cm-1": 760, "lines": [{"frequency_cm-1": -195, "symmetry": "B2u (∥ b)", "relative_intensity": 100, "raman_active": false, "kinetic_energy": "O 63%, Nb 36%", "motion": "stretches Nb–O"}, {"frequency_cm-1": -184, "symmetry": "B3u (∥ a)", "relative_intensity": 96, "raman_active": false, "kinetic_energy": "O 61%, Nb 38%", "motion": "stretches Nb–O"}, {"frequency_cm-1": -184, "symmetry": "B1u (∥ c)", "relative_intensity": 95, "raman_active": false, "kinetic_energy": "O 62%, Nb 38%", "motion": "stretches Nb–O"}, {"frequency_cm-1": -123, "symmetry": "Au", "relative_intensity": null, "raman_active": false, "kinetic_energy": "Nb 79%, O 21%", "motion": "stretches Nb–O"}, {"frequency_cm-1": -122, "symmetry": "B1u (∥ c)", "relative_intensity": 2, "raman_active": false, "kinetic_energy": "Nb 83%, O 17%", "motion": "stretches Nb–O"}, {"frequency_cm-1": -101, "symmetry": "Au", "relative_intensity": null, "raman_active": false, "kinetic_energy": "Nb 99%"}, {"frequency_cm-1": -34, "symmetry": "B1g", "relative_intensity": null, "raman_active": true, "kinetic_energy": "O 94%"}, {"frequency_cm-1": 64, "symmetry": "Ag", "relative_intensity": null, "raman_active": true, "kinetic_energy": "Ag 100%"}, {"frequency_cm-1": 66, "symmetry": "B3u (∥ a)", "relative_intensity": 0, "raman_active": false, "kinetic_energy": "Ag 90%"}, {"frequency_cm-1": 67, "symmetry": "B1g", "relative_intensity": null, "raman_active": true, "kinetic_energy": "Ag 96%"}, {"frequency_cm-1": 69, "symmetry": "B2u (∥ b)", "relative_intensity": 0, "raman_active": false, "kinetic_energy": "Ag 87%"}, {"frequency_cm-1": 77, "symmetry": "B1u (∥ c)", "relative_intensity": 0, "raman_active": false, "kinetic_energy": "Ag 92%"}, {"frequency_cm-1": 88, "symmetry": "B1g", "relative_intensity": null, "raman_active": true, "kinetic_energy": "Ag 98%"}, {"frequency_cm-1": 92, "symmetry": "B3g", "relative_intensity": null, "raman_active": true, "kinetic_energy": "Ag 100%"}, {"frequency_cm-1": 100, "symmetry": "Ag", "relative_intensity": null, "raman_active": true, "kinetic_energy": "O 67%, Ag 33%"}, {"frequency_cm-1": 102, "symmetry": "B3u (∥ a)", "relative_intensity": 3, "raman_active": false, "kinetic_energy": "Ag 61%, Nb 22%, O 17%"}, {"frequency_cm-1": 103, "symmetry": "B3g", "relative_intensity": null, "raman_active": true, "kinetic_energy": "Ag 98%"}, {"frequency_cm-1": 103, "symmetry": "Ag", "relative_intensity": null, "raman_active": true, "kinetic_energy": "Ag 66%, O 34%"}, {"frequency_cm-1": 105, "symmetry": "B1u (∥ c)", "relative_intensity": 1, "raman_active": false, "kinetic_energy": "Ag 42%, O 33%, Nb 25%"}, {"frequency_cm-1": 107, "symmetry": "Au", "relative_intensity": null, "raman_active": false, "kinetic_energy": "O 75%, Nb 25%"}, {"frequency_cm-1": 117, "symmetry": "B2u (∥ b)", "relative_intensity": 4, "raman_active": false, "kinetic_energy": "Ag 61%, Nb 20%, O 19%"}, {"frequency_cm-1": 123, "symmetry": "B1u (∥ c)", "relative_intensity": 2, "raman_active": false, "kinetic_energy": "O 61%, Ag 20%, Nb 19%"}, {"frequency_cm-1": 177, "symmetry": "B3g", "relative_intensity": null, "raman_active": true, "kinetic_energy": "O 98%"}, {"frequency_cm-1": 193, "symmetry": "B2u (∥ b)", "relative_intensity": 0, "raman_active": false, "kinetic_energy": "O 96%"}, {"frequency_cm-1": 196, "symmetry": "B3u (∥ a)", "relative_intensity": 0, "raman_active": false, "kinetic_energy": "O 90%"}, {"frequency_cm-1": 217, "symmetry": "B1u (∥ c)", "relative_intensity": 0, "raman_active": false, "kinetic_energy": "O 95%"}, {"frequency_cm-1": 217, "symmetry": "Ag", "relative_intensity": null, "raman_active": true, "kinetic_energy": "O 100%"}, {"frequency_cm-1": 223, "symmetry": "B2u (∥ b)", "relative_intensity": 0, "raman_active": false, "kinetic_energy": "O 70%, Nb 26%"}, {"frequency_cm-1": 239, "symmetry": "B3u (∥ a)", "relative_intensity": 0, "raman_active": false, "kinetic_energy": "O 82%, Nb 17%"}, {"frequency_cm-1": 254, "symmetry": "B2u (∥ b)", "relative_intensity": 0, "raman_active": false, "kinetic_energy": "Nb 49%, O 49%"}, {"frequency_cm-1": 278, "symmetry": "B2u (∥ b)", "relative_intensity": 0, "raman_active": false, "kinetic_energy": "O 95%"}, {"frequency_cm-1": 283, "symmetry": "B2g", "relative_intensity": null, "raman_active": true, "kinetic_energy": "O 100%"}, {"frequency_cm-1": 295, "symmetry": "Ag", "relative_intensity": null, "raman_active": true, "kinetic_energy": "O 99%"}, {"frequency_cm-1": 297, "symmetry": "B1g", "relative_intensity": null, "raman_active": true, "kinetic_energy": "O 100%"}, {"frequency_cm-1": 298, "symmetry": "B3g", "relative_intensity": null, "raman_active": true, "kinetic_energy": "O 100%"}, {"frequency_cm-1": 332, "symmetry": "Au", "relative_intensity": null, "raman_active": false, "kinetic_energy": "Nb 97%"}, {"frequency_cm-1": 336, "symmetry": "B3u (∥ a)", "relative_intensity": 3, "raman_active": false, "kinetic_energy": "Nb 97%"}, {"frequency_cm-1": 337, "symmetry": "B1u (∥ c)", "relative_intensity": 3, "raman_active": false, "kinetic_energy": "Nb 92%"}, {"frequency_cm-1": 364, "symmetry": "B3u (∥ a)", "relative_intensity": 1, "raman_active": false, "kinetic_energy": "Nb 72%, O 27%"}, {"frequency_cm-1": 378, "symmetry": "B2u (∥ b)", "relative_intensity": 2, "raman_active": false, "kinetic_energy": "Nb 65%, O 34%"}, {"frequency_cm-1": 394, "symmetry": "B1g", "relative_intensity": null, "raman_active": true, "kinetic_energy": "O 100%"}, {"frequency_cm-1": 399, "symmetry": "Au", "relative_intensity": null, "raman_active": false, "kinetic_energy": "O 100%", "motion": "stretches Nb–O"}, {"frequency_cm-1": 402, "symmetry": "Ag", "relative_intensity": null, "raman_active": true, "kinetic_energy": "O 100%"}, {"frequency_cm-1": 406, "symmetry": "B3g", "relative_intensity": null, "raman_active": true, "kinetic_energy": "O 100%"}, {"frequency_cm-1": 425, "symmetry": "Ag", "relative_intensity": null, "raman_active": true, "kinetic_energy": "O 100%"}, {"frequency_cm-1": 438, "symmetry": "Au", "relative_intensity": null, "raman_active": false, "kinetic_energy": "O 100%", "motion": "stretches Nb–O"}, {"frequency_cm-1": 439, "symmetry": "B1u (∥ c)", "relative_intensity": 0, "raman_active": false, "kinetic_energy": "O 100%", "motion": "stretches Nb–O"}, {"frequency_cm-1": 441, "symmetry": "B2u (∥ b)", "relative_intensity": 2, "raman_active": false, "kinetic_energy": "O 54%, Nb 46%"}, {"frequency_cm-1": 462, "symmetry": "B3u (∥ a)", "relative_intensity": 23, "raman_active": false, "kinetic_energy": "O 100%", "motion": "stretches Nb–O"}, {"frequency_cm-1": 468, "symmetry": "B2u (∥ b)", "relative_intensity": 23, "raman_active": false, "kinetic_energy": "O 98%", "motion": "stretches Nb–O"}, {"frequency_cm-1": 471, "symmetry": "B1u (∥ c)", "relative_intensity": 26, "raman_active": false, "kinetic_energy": "O 100%", "motion": "stretches Nb–O"}, {"frequency_cm-1": 475, "symmetry": "B2g", "relative_intensity": null, "raman_active": true, "kinetic_energy": "O 100%", "motion": "stretches Nb–O"}, {"frequency_cm-1": 501, "symmetry": "B2g", "relative_intensity": null, "raman_active": true, "kinetic_energy": "O 100%", "motion": "stretches Nb–O"}, {"frequency_cm-1": 526, "symmetry": "B1g", "relative_intensity": null, "raman_active": true, "kinetic_energy": "O 100%", "motion": "stretches Nb–O"}, {"frequency_cm-1": 794, "symmetry": "B3g", "relative_intensity": null, "raman_active": true, "kinetic_energy": "O 100%", "motion": "stretches Nb–O"}, {"frequency_cm-1": 845, "symmetry": "B1g", "relative_intensity": null, "raman_active": true, "kinetic_energy": "O 100%", "motion": "stretches Nb–O"}, {"frequency_cm-1": 889, "symmetry": "B2g", "relative_intensity": null, "raman_active": true, "kinetic_energy": "O 100%", "motion": "stretches Nb–O"}]}}, "structure": {"cell": {"a": 7.806, "b": 7.87, "c": 7.886}, "sites": [["Ag", "4c", 0, 0.0041, 0.25], ["Ag", "4c", 0, 0.5061, 0.25], ["Nb", "8d", 0.25, 0.25, 0], ["O", "8e", 0.209, 0, 0], ["O", "8f", 0, 0.2889, 0.0343], ["O", "8g", 0.2154, 0.7436, 0.25]], "relaxed_in": "r²SCAN", "starting_structure": "a calculated one from the Materials Project"}, "ground_state": {"method": "r²SCAN", "program": "dft", "energy_above_hull_meV_per_atom": 25, "magnetic_order": "none"}, "notes_on_the_results": {"notes": ["The mode at 195i cm⁻¹ would give the strongest line if its frequency were real. The second strongest line, at 184i cm⁻¹, is 96% as strong as the strongest, so a small error could make them change places. No line or strength counts as a value, since the structure is unstable.", "The Born charges, as means over directions and each element's atoms, are 1.45 for Ag, 9.45 for Nb and −3.63 for O. A line's dipole needn't follow from the mean Born charges, since their principal values run from −7.29 to −1.81 for O.", "An imaginary frequency means that in r²SCAN the crystal would distort along that vibration. Moving the atoms along the vibration at 195i cm⁻¹ would lower the space group to Amm2.", "The remaining notes are on the crystal's structure and ground state.", "The crystal lies 25 meV per atom above another structure of this formula, one built by analogy in space group C2/m.", "Another structure of this formula, a measured one (COD 1100916) in space group Pbcm, lies 9 meV per atom below the crystal."]}, "run_times": {"this_property": ["r²SCAN DFPT Γ-point phonons, permittivity and Born charges with their ground state (20 atoms, 96 k-points, further k-points of its own for the field's response): 2.0 min on 16 vCPUs (AMD EPYC)."]}}